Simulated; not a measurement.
{"formula": "KP4N7", "space_group": "Pnma", "property": "elastic stiffness", "method": {"name": "r²SCAN, from the stresses under strains of about 1% with the atoms relaxed, at 0 K", "program": "dft", "known_error": "In our tests of r²SCAN on semiconductors and insulators without moments, the bulk modulus was typically 6% from the measured one (167 crystals), and the shear modulus 4%, mostly too high (57)."}, "notes": ["The constants are the independent ones, in Voigt's notation, with x along a and y in the plane of a and b.", "The first three moduli are a polycrystal's, as Hill's means of Reuss's and Voigt's bounds, and they give the sound speeds and the Debye temperature. The hydrostatic bulk modulus is a single crystal's, in the limit of zero pressure. The minimum conductivity is Cahill's estimate of what vibrations alone would carry in the same solid fully disordered, at high temperature, and isn't the crystal's.", "An elastically stable crystal can still have unstable vibrations.", "The remaining notes are on the crystal's structure and ground state.", "The gap in r²SCAN is typically 20 to 30% too narrow, by our tests."], "values": {"bulk_modulus_GPa": 127, "shear_modulus_GPa": 90.3, "young_modulus_GPa": 219, "poisson_ratio": 0.21, "elastically_stable": true, "elastic_constants_GPa": {"C11": 252, "C12": 80.6, "C13": 53.5, "C22": 239, "C23": 46.8, "C33": 295, "C44": 74.3, "C55": 99.7, "C66": 82.4}, "density_g_per_cm3": 3.07, "hydrostatic_bulk_modulus_GPa": 127, "bulk_modulus_bounds_GPa": [127, 128], "shear_modulus_bounds_GPa": [89.0, 91.6], "universal_anisotropy_index": 0.15, "bulk_over_shear_modulus": 1.41, "young_moduli_along_x_y_z_GPa": [220, 210, 279], "linear_compressibilities_along_x_y_z_per_TPa": [2.53, 2.84, 2.48], "longitudinal_sound_speed_km_per_s": 8.99, "transverse_sound_speed_km_per_s": 5.43, "mean_sound_speed_km_per_s": 6.0, "debye_temperature_K": 785, "minimum_lattice_thermal_conductivity_W_per_m_K": 2.1}, "structure": {"cell": {"a": 9.86, "b": 12.261, "c": 4.674}, "sites": [["K", "4c", 0.1522, 0.25, 0.238], ["P", "8d", 0.0883, 0.6307, 0.212], ["P", "8d", 0.1564, 0.0005, 0.7193], ["N", "4c", 0.3664, 0.25, 0.797], ["N", "8d", 0.0617, 0.1035, 0.6807], ["N", "8d", 0.1118, 0.6065, 0.8795], ["N", "8d", 0.199, 0.5424, 0.3821]], "relaxed_in": "r²SCAN", "starting_structure": "a calculated one from the Materials Project"}, "ground_state": {"method": "r²SCAN", "program": "dft", "energy_above_hull_meV_per_atom": 0, "magnetic_order": "none"}, "run_times": {"this_property": ["r²SCAN relaxation in a fixed cell for the elastic constants, 7 runs (48 atoms, 36 k-points): from 36 s (4 steps) to 66 s (7 steps) on 16 vCPUs (Intel Xeon), summing to 6.0 min."]}}